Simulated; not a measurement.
{"step": "MoO(HCl)(NH2)* → MoO(NH2)* + HCl*", "face": "β-Mo₂N(001)", "about": "Part of a network of reactions for the thermal atomic layer deposition of Mo2N on itself. The slab was cut from the crystal at rev-vdW-DF2's lattice (a = 4.244, c = 7.987 Å), and is 10.3 Å thick, with its lowest 67% of atoms held and Mo and N outermost. In rev-vdW-DF2 it had the lowest surface energy of 12 endings with the film's own formula, of 8 low-index faces that aren't polar, each in its smallest cell. In rev-vdW-DF2's tests of this slab with Cl, CO and an adatom, a finer k-mesh than the energies' moved an energy of adsorption by up to 0.03 eV (1.3%), a wider cell (where the site was the same) by 0.01 eV (0.4%), and more held layers by 0.01 eV (0.6%), where the percentages are of those energies' mean size. In rev-vdW-DF2 3.5% of the bulk crystal's phonon modes are imaginary, down to 125i cm⁻¹, so it may distort, though this slab didn't. By that functional's static energies this ending would take up more N wherever the film is stable, so a lone fragment here binds to a face that would probably be partly covered. Vibrations are taken on a rigid slab, so by the reduced mass the stretch of a bond to one of its N, other than H's, can be a quarter or more too low. The film is taken to be this form of the crystal, though it may grow in another, or be amorphous.", "method": "Plane-wave PAW DFT in our DFT code. rev-vdW-DF2 made the structures and vibrations, from starts that learned potentials proposed, and r²SCAN+rVV10, optB88-vdW and RPBE are single points on those structures. optB88-vdW is close kin to rev-vdW-DF2, so their agreement shows little, and RPBE has no dispersion, so it binds large fragments too weakly. A star marks what is adsorbed. Each fragment is alone in its cell on a clean face, where a film that grows is crowded and rough. Energies are electronic, with no zero-point energy unless they say so. The slab is Mo72N36, with its lowest 72 atoms held, in a cell of 1.08 nm² by 27.5 Å, with a dipole correction. Its k-mesh is 2×2 shifted for structures and 3×3 shifted for energies, which are extrapolated from a Gaussian smearing of 0.2 eV. Each energy had a search for lower electronic states. rev-vdW-DF2's also tested for a magnet, and the other methods have spin only where it found one. Wavenumbers are with the slab held still, so by the reduced mass the stretch of a bond to one of its atoms is too low, by up to about half where that atom is much the lighter. Reactants and products are each at their lowest found, and apart, from runs that aren't among those timed here. Atoms count as bonded within 1.22 times the sum of their covalent radii plus 0.1 Å, and hollows of different stacking aren't told apart.", "search": "The learned potential PET-MAD began 36 scans and 80 guesses with the bonds half made, and refined the lowest, which it also tried at 24 other places. Another learned potential climbed from 32 copies of the lowest tops. DFT tried 4 of the lowest paths, and a lower one may exist. Moves between sites and conformers are taken to be faster than the step. One calculator jumped between all these structures, which is the likely cause of any warning on its trajectory's energy.", "known_errors": ["Against 15 barriers of small molecules on Ru, Rh, Ir and NiAl, derived from measurements (three are those of functionals that match molecular beams, one of them RPBE), the mean absolute error was 0.41 eV (46% of the mean size) in rev-vdW-DF2, 0.50 (55%) in r²SCAN+rVV10, 0.35 (39%) in optB88-vdW and 0.16 (18%) in RPBE. On average rev-vdW-DF2 put the 7 from the gas 0.56 eV (77%) too low, the 5 splittings on the surface 0.29 eV (31%) too low and the 3 recombinations 0.28 eV (22%) too high. In rev-vdW-DF2, 29 differences between them of over 0.2 eV (0.87 on average) were 58% off, and 86% had the right sign. So rev-vdW-DF2 missed our pass mark (0.2 eV and 25%, with differences under 50% off and 85% right in sign). RPBE met it. Trends between faces are barely tested. No measured case had a halogen, a precursor or a large ligand, or was on Mo or a silicide.", "In all 26 whole reactions that were checked against tabulated enthalpies (of metal halides, carbonyls and RuO₄), all four methods put the way from the gaseous precursor to the film too far uphill, by a mean 1.6 to 1.9 eV a molecule (47% to 57% of the mean size). Their spread doesn't show this error, and how it's shared among the steps is unknown.", "A random 162 steps were searched again on PET-MAD alone, about three times as hard and from another seed. In rev-vdW-DF2 its top was over 0.1 eV lower (about 14% of a typical barrier) in 24, and that much higher in 11. Only 10 of the lower ones were converged saddles that lead to the products, and those were at most 0.5 eV lower.", "As a test of the program alone, VASP made r²SCAN+rVV10 single points on the same structures for 1099 steps of smaller fragments without spin. Its barriers differed from our DFT code's by a mean 0.004 eV (0.6% of their mean size), and by at most 0.03."], "outcome": "On the lowest proposed path DFT couldn't converge this step's saddle, so the barrier is only an estimate, which may be too high or too low. The top is no stationary point: DFT relaxed it with its reacting coordinates held where PET-MAD's path was highest, and with springs on any other bond within the adsorbate that was about to part. ", "reaction_energy_eV": {"rev-vdW-DF2": -0.84, "r²SCAN+rVV10": -0.89, "optB88-vdW": -0.82, "RPBE": -0.75, "range": "0.14 eV, 17% of their mean size (0.07 eV without RPBE)", "signs": "agree"}, "in_rev-vdW-DF2": {"apart": {"MoO(HCl)(NH2)*": "Mo to 4 Mo; N to 1 Mo; O to 1 Mo", "MoO(NH2)*": "Mo to 4 Mo; N to 1 Mo; O to 1 Mo", "HCl*": "Cl to 1 Mo"}, "at_the_top": {"bonds_to_the_slab_Å": {"Mo1–N(s)": [2.0], "Mo1–Mo(s)": [2.4, 2.63, 2.94, 3.47], "N4–Mo(s)": [2.18], "O7–Mo(s)": [1.91]}, "own_bonds_Å": {"Mo1–H3": 2.06, "Cl2–H3": 1.56, "Mo1–N4": 2.13, "N4–H5": 1.02, "N4–H6": 1.02, "Mo1–O7": 1.97}, "bader_charge_e": -0.82, "bader_charges_e": {"Mo1": 1.13, "Cl2": -0.48, "H3": 0.04, "N4": -1.19, "H5": 0.35, "H6": 0.35, "O7": -1.02}, "work_function_eV": {"clean": 4.15, "with_it": 4.51}, "d_band_centre_of_the_bonded_atoms_when_clean_eV": -0.3, "largest_move_of_a_slab_atom_Å": 0.38, "wavenumbers_cm-1": "294i 65i 49 123 141 154 196 245 334 344 420 519 538 581 613 680 750 925 1501 3335 3411", "structure_Å": "Mo1 0.00 0.00 1.49; Cl2 -2.71 1.33 2.97; H3 -1.63 1.20 1.85; N4 1.49 1.42 2.03; H5 2.23 1.11 2.66; H6 1.24 2.38 2.29; O7 -0.80 -1.79 1.70; Mo(s) -1.16 1.06 -0.32; Mo(s) 2.00 -2.07 -0.43; N(s) 0.52 -0.73 -0.29; Mo(s) -1.20 -2.14 -0.13; Mo(s) 1.83 1.03 -0.09"}}, "notes": ["In r²SCAN+rVV10, optB88-vdW, RPBE the top lies below the reactants or the products, so the barrier is only the rise to the higher of those."], "run_times": ["a search for a fragment's poses with the learned potential PET-MAD (115 atoms): 2,070 s on 16 vCPUs (Intel Xeon).", "a search for a step's saddles with the learned potential PET-MAD (115 atoms): 3,944 s on 16 vCPUs (AMD EPYC).", "rev-vdW-DF2 search for a saddle and its ends in our DFT code, with the learned potential PET-MAD choosing the steps, 2 runs (115 atoms): 1,426 to 4,275 s each on 16 vCPUs (AMD EPYC, Intel Xeon).", "rev-vdW-DF2 relaxation of a slab in our DFT code (108 atoms): 56 s on 16 vCPUs (AMD EPYC).", "rev-vdW-DF2 single point on a slab in our DFT code, with a search for lower electronic states, 3 runs (108 to 115 atoms): 31 to 1,487 s each on 16 vCPUs (AMD EPYC, Intel Xeon).", "r²SCAN+rVV10 single point on a slab in our DFT code, with a search for lower electronic states, 2 runs (108 to 115 atoms): 227 to 722 s each on 16 vCPUs (AMD EPYC, Intel Xeon).", "optB88-vdW single point on a slab in our DFT code, with a search for lower electronic states, 2 runs (108 to 115 atoms): 95 to 109 s each on 16 vCPUs (AMD EPYC, Intel Xeon).", "RPBE single point on a slab in our DFT code, with a search for lower electronic states, 2 runs (108 to 115 atoms): 59 to 122 s each on 16 vCPUs (AMD EPYC, Intel Xeon).", "searches for saddles and their ends with a learned potential, and not DFT (115 atoms): 39 s on one shared H100.", "rev-vdW-DF2 force constants of an adsorbate by finite differences in our DFT code, 2 runs (115 atoms): 401 to 614 s each on 16 vCPUs (AMD EPYC)."]}